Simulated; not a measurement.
{"material": "amorphous Ga₀.₆Ti₀.₄O₁.₇ on monolayer WSe₂", "family": "amorphous insulators on monolayer channels", "design": {"channel": "WSe2", "host": "Ga", "guest": "Ti", "share": 0.4, "nitrogen": 0}, "what": "one periodic stack of amorphous Ga₀.₆Ti₀.₄O₁.₇ and monolayer WSe₂, with two interfaces", "formula": "Ga30Ti20W12H8O89Se24", "method": "A stack is periodic, with one perfect trigonal prismatic sheet of 12 formula units between the two faces of a film of the insulator. The film was melted and quenched alone by the learned potential PET-MAD, with every mass set to 25 u, and four hydrogens on each face, which extra anions balance (two H₂O in an oxide). Restraints kept it within 21 Å, the anions apart, and each hydrogen on an anion near its face. That potential, with D3's dispersion, laid the sheet on the film and set the stack's height. Then r²SCAN+rVV10 relaxed its atoms for up to about eight steps at Γ, and r²SCAN at one other k-point lined up the sheet and the film's middle by the potentials at their atoms. The insulator's edges are medians over 6 cells of the glass alone, which PET-MAD quenched and r²SCAN relaxed. They are from PBE0 with 1/ε∞ of exact exchange, in one snapshot of PET-MAD's zero-point and 300 K vibrations. The sheet is cut from the 2H crystal, as r²SCAN+rVV10 relaxes that. Its edges are the free sheet's in HSE06, each moved as spin–orbit coupling moves r²SCAN's. The code is our DFT code, but for the crystal, the spin–orbit shifts and the glass's ε∞, which are VASP's.", "check_against_measurements": {"summary": "This method failed its check, against 20 barriers for holes by photoemission on MoS₂ and WS₂ of one or more layers. A change of insulator was 1.31 eV off (root mean square), where 0.5 was allowed and predicting no change gives 1.28. The values were 1.0 eV off, and the worst, one each of TiO₂ and ZnO, 2.5 eV. Three changes of channel on silica were 0.95 eV off, against 0.57. Six conduction edges by internal photoemission were from 0.4 eV too low to 1.4 eV too high. These figures are from before hydrogen was tethered to the anions in the melt. The channel's gap, which the barrier for electrons subtracts, is unchecked, as are the density, the permittivity and the bonds.", "properties": {}}, "caveats": ["The barriers rest on the dipoles of the film's faces, which the potential and the assumed amount of hydrogen set, and the standard errors leave that out. The potential feels no long-range field, and nothing keeps a film unpolarised. So a stack's barriers are for the film's middle, between faces whose own can differ by 2 eV. An insulator that is grown on a sheet may meet it quite differently, and its screening of the sheet's gap isn't included.", "A stack has a gap if r²SCAN gives it over 0.3 eV at its one k-point. The others are averaged in, and the mean is unsound if they are the majority.", "By our own rule, a cell is partly crystallised if its cations' strongest Bragg peak is over half a perfect crystal's. Glassy ones have 0.15 to 0.4 of it, and some lie between.", "The hybrid's gaps of these glasses can miss those of real films by about 2 eV either way. Silica's is 9.9 eV against a measured 8.9 (Afanas'ev and Stesmans, 2000).", "The quick quench leaves defects in some films, such as molecules of water, or silicon with under four anions."], "this_stack": {"electron_barrier_ev": 0.226, "hole_barrier_ev": 3.577, "r2scan_gap_at_one_k_point_ev": 1.114}, "mean_of_all_stacks": {"electron_barrier_ev": 0.249, "hole_barrier_ev": 3.554, "percent_with_a_gap": 100.0}, "partly_crystallised": false, "strongest_bragg_peak_of_the_cations": 0.157, "closest_pair_across_without_hydrogen": {"atoms": "Se–O", "angstrom": 3.07}, "hydrogens_on_no_anion": 0, "oxygens_with_two_or_more_hydrogens": 1, "quench_ps": 15.0, "structure_from_learned_potential": {"lattice_angstrom": [[11.424, 0.0, 0.0], [-5.712, 9.894, 0.0], [0.0, 0.0, 24.054]], "sites_fractional": [["W", 0.1552, 0.6442, 0.0642], ["Se", 0.8222, 0.311, 0.9947], ["Se", 0.8207, 0.3111, 0.133], ["W", 0.3203, 0.9758, 0.0638], ["Se", 0.9887, 0.6436, 0.9947], ["Se", 0.9883, 0.6436, 0.1327], ["W", 0.1541, 0.1427, 0.0651], ["Se", 0.8219, 0.8103, 0.9951], ["Se", 0.8234, 0.8113, 0.1327], ["W", 0.3212, 0.4774, 0.0654], ["Se", 0.989, 0.1442, 0.9956], ["Se", 0.9877, 0.1441, 0.1338], ["W", 0.488, 0.8116, 0.0648], ["Se", 0.1558, 0.4772, 0.9955], ["Se", 0.1547, 0.4782, 0.1339], ["W", 0.4896, 0.3108, 0.0649], ["Se", 0.1549, 0.9777, 0.9948], ["Se", 0.1546, 0.976, 0.1337], ["W", 0.6562, 0.644, 0.0648], ["Se", 0.3213, 0.3088, 0.9975], ["Se", 0.3221, 0.3105, 0.1342], ["W", 0.8221, 0.9776, 0.0643], ["Se", 0.4889, 0.6448, 0.9968], ["Se", 0.4892, 0.6445, 0.1336], ["W", 0.6557, 0.1439, 0.0639], ["Se", 0.3218, 0.8102, 0.9949], ["Se", 0.321, 0.8106, 0.1337], ["W", 0.8215, 0.4773, 0.0639], ["Se", 0.4885, 0.1441, 0.9951], ["Se", 0.4871, 0.1411, 0.1319], ["W", 0.9893, 0.8106, 0.0638], ["Se", 0.6546, 0.4773, 0.9951], ["Se", 0.656, 0.4778, 0.1339], ["W", 0.9882, 0.3111, 0.0645], ["Se", 0.6551, 0.9769, 0.9953], ["Se", 0.6556, 0.9776, 0.1336], ["O", 0.7434, 0.5531, 0.5523], ["O", 0.4457, 0.4181, 0.2799], ["O", 0.7129, 0.5248, 0.2944], ["O", 0.6838, 0.4624, 0.8268], ["O", 0.6229, 0.5049, 0.4522], ["O", 0.0875, 0.2777, 0.5568], ["O", 0.0493, 0.9263, 0.5142], ["O", 0.7813, 0.5985, 0.7142], ["O", 0.276, 0.266, 0.8204], ["O", 0.1741, 0.1115, 0.7149], ["O", 0.9525, 0.7532, 0.2495], ["Ga", 0.611, 0.5765, 0.5847], ["O", 0.4724, 0.3186, 0.377], ["O", 0.9929, 0.6069, 0.4734], ["Ga", 0.1749, 0.1387, 0.4864], ["O", 0.6223, 0.1737, 0.8253], ["Ti", 0.6463, 0.6785, 0.4307], ["O", 0.9733, 0.6598, 0.3606], ["Ga", 0.4991, 0.8995, 0.6664], ["Ti", 0.0655, 0.529, 0.5281], ["O", 0.1611, 0.5596, 0.7104], ["Ga", 0.8621, 0.303, 0.4303], ["Ga", 0.9907, 0.0636, 0.7065], ["Ga", 0.6745, 0.8715, 0.5857], ["O", 0.727, 0.8757, 0.429], ["O", 0.2895, 0.4021, 0.3844], ["Ga", 0.3211, 0.1985, 0.7631], ["O", 0.1788, 0.5784, 0.3796], ["O", 0.1459, 0.7067, 0.5654], ["O", 0.875, 0.8866, 0.7231], ["O", 0.952, 0.4867, 0.2699], ["O", 0.424, 0.6474, 0.2863], ["Ga", 0.6312, 0.5146, 0.7633], ["Ga", 0.1657, 0.8525, 0.5253], ["Ga", 0.3125, 0.6651, 0.755], ["Ti", 0.2897, 0.3777, 0.5639], ["Ga", 0.5706, 0.6036, 0.2882], ["O", 0.1175, 0.9331, 0.6259], ["Ga", 0.4255, 0.6758, 0.5108], ["O", 0.2847, 0.9764, 0.3463], ["O", 0.5863, 0.0727, 0.7007], ["Ga", 0.9658, 0.9339, 0.5818], ["O", 0.3575, 0.551, 0.5705], ["Ga", 0.5345, 0.2076, 0.6913], ["Ga", 0.272, 0.3412, 0.3109], ["O", 0.6829, 0.3309, 0.7369], ["O", 0.0049, 0.1041, 0.466], ["O", 0.6991, 0.951, 0.7793], ["O", 0.9724, 0.6259, 0.6557], ["Ti", 0.0226, 0.2955, 0.6289], ["O", 0.4749, 0.7721, 0.7205], ["O", 0.876, 0.4303, 0.5395], ["O", 0.3301, 0.4766, 0.7427], ["O", 0.854, 0.2012, 0.5909], ["O", 0.7506, 0.3732, 0.4441], ["Ti", 0.4439, 0.2168, 0.5528], ["O", 0.2554, 0.3253, 0.6406], ["O", 0.3746, 0.6335, 0.825], ["Ga", 0.4068, 0.4467, 0.6815], ["Ga", 0.5646, 0.3531, 0.3061], ["O", 0.5311, 0.912, 0.5901], ["Ti", 0.5905, 0.9453, 0.4111], ["Ti", 0.4326, 0.4012, 0.4361], ["Ga", 0.4936, 0.9879, 0.529], ["O", 0.0681, 0.8152, 0.735], ["O", 0.6445, 0.2595, 0.3453], ["Ga", 0.0987, 0.6728, 0.4095], ["Ga", 0.1481, 0.6499, 0.6439], ["Ga", 0.6758, 0.0943, 0.7702], ["Ga", 0.1973, 0.4611, 0.4312], ["O", 0.1171, 0.4096, 0.8113], ["O", 0.8462, 0.7801, 0.6187], ["O", 0.6152, 0.6636, 0.7745], ["O", 0.512, 0.992, 0.2678], ["O", 0.2064, 0.8285, 0.4499], ["Ga", 0.0494, 0.6838, 0.7893], ["O", 0.3399, 0.0034, 0.5306], ["Ga", 0.162, 0.0443, 0.354], ["O", 0.9901, 0.9305, 0.3812], ["O", 0.4005, 0.1632, 0.6365], ["Ti", 0.9671, 0.3442, 0.2906], ["O", 0.0191, 0.2386, 0.7077], ["Ti", 0.8, 0.5422, 0.4862], ["O", 0.2368, 0.5892, 0.4886], ["O", 0.9324, 0.3181, 0.3616], ["Ga", 0.7544, 0.29, 0.5809], ["Ga", 0.3637, 0.8883, 0.3099], ["Ti", 0.8317, 0.4615, 0.6862], ["O", 0.7819, 0.1448, 0.4737], ["O", 0.1625, 0.4142, 0.2838], ["O", 0.9846, 0.6895, 0.8564], ["O", 0.0199, 0.0905, 0.6288], ["O", 0.0253, 0.3723, 0.469], ["O", 0.4741, 0.3526, 0.7272], ["O", 0.25, 0.165, 0.5574], ["O", 0.8302, 0.7248, 0.458], ["O", 0.4602, 0.5895, 0.4508], ["O", 0.9303, 0.5002, 0.7665], ["O", 0.2424, 0.0962, 0.4261], ["O", 0.1791, 0.1615, 0.3022], ["O", 0.2321, 0.7363, 0.2786], ["Ti", 0.2138, 0.1115, 0.6372], ["Ti", 0.2829, 0.4295, 0.8134], ["O", 0.4439, 0.8472, 0.3712], ["O", 0.4694, 0.392, 0.5688], ["O", 0.2746, 0.3374, 0.4832], ["O", 0.3782, 0.0782, 0.7468], ["O", 0.5786, 0.2493, 0.2488], ["Ti", 0.742, 0.345, 0.8081], ["Ti", 0.9171, 0.7557, 0.6827], ["O", 0.6233, 0.6517, 0.3605], ["O", 0.8206, 0.2015, 0.2585], ["Ga", 0.2444, 0.5972, 0.3065], ["O", 0.3007, 0.8297, 0.6672], ["O", 0.0999, 0.4818, 0.6021], ["Ti", 0.8971, 0.6049, 0.295], ["O", 0.6897, 0.0612, 0.3581], ["O", 0.8498, 0.2516, 0.7815], ["O", 0.2398, 0.7702, 0.785], ["O", 0.8362, 0.9745, 0.5455], ["Ga", 0.329, 0.9931, 0.4228], ["O", 0.6865, 0.3466, 0.6379], ["O", 0.6711, 0.7308, 0.2376], ["O", 0.5627, 0.5832, 0.656], ["O", 0.9204, 0.3689, 0.6739], ["O", 0.6822, 0.8933, 0.661], ["Ga", 0.2574, 0.8981, 0.7298], ["O", 0.3982, 0.4675, 0.8851], ["O", 0.4627, 0.2636, 0.4789], ["Ti", 0.6694, 0.8173, 0.733], ["O", 0.6062, 0.7152, 0.5439], ["O", 0.5122, 0.07, 0.436], ["Ti", 0.6574, 0.1394, 0.2952], ["Ti", 0.9145, 0.1576, 0.5183], ["Ti", 0.0088, 0.3803, 0.749], ["O", 0.5873, 0.1734, 0.5503], ["Ti", 0.9059, 0.9098, 0.444], ["Ga", 0.5781, 0.2564, 0.4182], ["O", 0.4998, 0.8573, 0.4856], ["H", 0.0485, 0.8119, 0.2452], ["H", 0.4694, 0.7407, 0.2746], ["H", 0.5011, 0.1935, 0.2262], ["H", 0.7653, 0.7596, 0.2436], ["H", 0.4237, 0.5445, 0.9095], ["H", 0.3874, 0.3922, 0.9077], ["H", 0.4705, 0.6668, 0.8177], ["H", 0.8869, 0.6409, 0.8549]]}, "structure_after_r2scan": {"lattice_angstrom": [[11.424, 0.0, 0.0], [-5.712, 9.894, 0.0], [0.0, 0.0, 24.054]], "sites_fractional": [["W", 0.1494, 0.6155, 0.0577], ["Se", 0.8156, 0.2826, 0.988], ["Se", 0.8157, 0.283, 0.127], ["W", 0.3143, 0.9479, 0.0576], ["Se", 0.9826, 0.6151, 0.9882], ["Se", 0.9826, 0.6156, 0.127], ["W", 0.1485, 0.1148, 0.058], ["Se", 0.8157, 0.7821, 0.988], ["Se", 0.8171, 0.783, 0.1267], ["W", 0.3146, 0.4483, 0.0582], ["Se", 0.9822, 0.1155, 0.9884], ["Se", 0.9817, 0.1155, 0.1273], ["W", 0.4825, 0.7845, 0.0582], ["Se", 0.1493, 0.449, 0.9881], ["Se", 0.1484, 0.4489, 0.1276], ["W", 0.4827, 0.2832, 0.0582], ["Se", 0.1487, 0.9489, 0.9879], ["Se", 0.1482, 0.948, 0.1274], ["W", 0.6501, 0.6161, 0.0582], ["Se", 0.3152, 0.2816, 0.989], ["Se", 0.315, 0.2818, 0.1277], ["W", 0.815, 0.9487, 0.0576], ["Se", 0.4828, 0.6174, 0.9901], ["Se", 0.4821, 0.616, 0.1273], ["W", 0.6497, 0.1156, 0.0577], ["Se", 0.3155, 0.7825, 0.9881], ["Se", 0.3151, 0.7823, 0.1276], ["W", 0.8155, 0.4491, 0.0577], ["Se", 0.4821, 0.1159, 0.9886], ["Se", 0.4815, 0.1143, 0.1264], ["W", 0.9826, 0.7822, 0.0573], ["Se", 0.6487, 0.4492, 0.9883], ["Se", 0.6498, 0.45, 0.1278], ["W", 0.9823, 0.2827, 0.0576], ["Se", 0.6488, 0.9493, 0.9881], ["Se", 0.6497, 0.9496, 0.1279], ["O", 0.7452, 0.5586, 0.5537], ["O", 0.4426, 0.4221, 0.2816], ["O", 0.7084, 0.5311, 0.296], ["O", 0.6871, 0.4693, 0.8286], ["O", 0.6235, 0.5145, 0.4539], ["O", 0.0892, 0.2869, 0.5594], ["O", 0.0492, 0.9323, 0.5162], ["O", 0.7839, 0.6049, 0.7173], ["O", 0.2712, 0.2685, 0.8218], ["O", 0.177, 0.118, 0.7167], ["O", 0.9503, 0.7551, 0.2488], ["Ga", 0.6135, 0.5829, 0.5869], ["O", 0.4724, 0.3289, 0.3791], ["O", 0.992, 0.6131, 0.4749], ["Ga", 0.1768, 0.145, 0.4882], ["O", 0.6247, 0.1819, 0.8272], ["Ti", 0.646, 0.6876, 0.431], ["O", 0.9673, 0.6666, 0.3625], ["Ga", 0.5009, 0.9056, 0.6693], ["Ti", 0.0656, 0.5362, 0.5297], ["O", 0.1646, 0.5661, 0.7133], ["Ga", 0.8636, 0.3124, 0.4334], ["Ga", 0.9941, 0.0718, 0.7085], ["Ga", 0.6759, 0.8782, 0.5886], ["O", 0.7268, 0.8838, 0.431], ["O", 0.2901, 0.4122, 0.3865], ["Ga", 0.3223, 0.2034, 0.7658], ["O", 0.1764, 0.5873, 0.3809], ["O", 0.1449, 0.7135, 0.5674], ["O", 0.8777, 0.8948, 0.7248], ["O", 0.9479, 0.4913, 0.2734], ["O", 0.4209, 0.6523, 0.2879], ["Ga", 0.6329, 0.523, 0.7666], ["Ga", 0.1667, 0.8596, 0.5271], ["Ga", 0.3146, 0.6714, 0.7589], ["Ti", 0.2916, 0.3851, 0.5659], ["Ga", 0.5697, 0.6085, 0.2881], ["O", 0.1181, 0.9392, 0.6277], ["Ga", 0.4273, 0.6838, 0.5131], ["O", 0.2835, 0.9827, 0.3475], ["O", 0.5884, 0.0794, 0.7032], ["Ga", 0.966, 0.9393, 0.5841], ["O", 0.3598, 0.5585, 0.5725], ["Ga", 0.537, 0.2145, 0.6941], ["Ga", 0.27, 0.349, 0.3126], ["O", 0.6859, 0.3377, 0.7392], ["O", 0.0069, 0.1127, 0.4695], ["O", 0.7017, 0.959, 0.7827], ["O", 0.9744, 0.6329, 0.6584], ["Ti", 0.025, 0.3056, 0.6318], ["O", 0.4766, 0.7792, 0.7239], ["O", 0.8795, 0.4337, 0.5423], ["O", 0.3347, 0.4835, 0.7465], ["O", 0.8559, 0.2076, 0.5945], ["O", 0.7506, 0.3817, 0.4455], ["Ti", 0.4455, 0.2233, 0.5542], ["O", 0.2577, 0.3318, 0.6428], ["O", 0.3713, 0.6386, 0.8297], ["Ga", 0.4081, 0.4517, 0.6843], ["Ga", 0.5615, 0.357, 0.3057], ["O", 0.531, 0.9171, 0.5927], ["Ti", 0.5871, 0.9523, 0.4116], ["Ti", 0.433, 0.4103, 0.4374], ["Ga", 0.4939, 0.9936, 0.5314], ["O", 0.0699, 0.8225, 0.7369], ["O", 0.6364, 0.2617, 0.3459], ["Ga", 0.0954, 0.6813, 0.4101], ["Ga", 0.1503, 0.657, 0.6462], ["Ga", 0.6792, 0.1023, 0.7727], ["Ga", 0.1986, 0.4738, 0.432], ["O", 0.1206, 0.4181, 0.814], ["O", 0.8462, 0.7848, 0.621], ["O", 0.6207, 0.6738, 0.7768], ["O", 0.5108, 0.9942, 0.2688], ["O", 0.2055, 0.8352, 0.4517], ["Ga", 0.0497, 0.6916, 0.7921], ["O", 0.3409, 0.0101, 0.5337], ["Ga", 0.1621, 0.0511, 0.3565], ["O", 0.991, 0.9392, 0.385], ["O", 0.4029, 0.1719, 0.6393], ["Ti", 0.9635, 0.3485, 0.293], ["O", 0.0238, 0.2471, 0.7099], ["Ti", 0.7994, 0.5524, 0.4864], ["O", 0.2387, 0.597, 0.4911], ["O", 0.9283, 0.3221, 0.3642], ["Ga", 0.7552, 0.295, 0.5832], ["Ga", 0.3604, 0.8935, 0.3098], ["Ti", 0.834, 0.4686, 0.6892], ["O", 0.785, 0.1553, 0.4773], ["O", 0.1591, 0.4196, 0.2866], ["O", 0.9821, 0.7034, 0.8572], ["O", 0.0219, 0.0968, 0.6308], ["O", 0.0282, 0.3825, 0.4709], ["O", 0.4762, 0.3586, 0.7305], ["O", 0.2517, 0.1721, 0.5596], ["O", 0.8299, 0.7328, 0.4599], ["O", 0.4617, 0.5988, 0.4528], ["O", 0.9331, 0.5072, 0.7693], ["O", 0.245, 0.1025, 0.4283], ["O", 0.1758, 0.1692, 0.3062], ["O", 0.2264, 0.7414, 0.28], ["Ti", 0.2159, 0.1178, 0.6389], ["Ti", 0.2861, 0.4351, 0.8169], ["O", 0.4384, 0.8552, 0.3731], ["O", 0.4712, 0.3989, 0.571], ["O", 0.2777, 0.3435, 0.4857], ["O", 0.3802, 0.0839, 0.7495], ["O", 0.58, 0.2542, 0.2491], ["Ti", 0.7455, 0.3524, 0.8108], ["Ti", 0.9187, 0.7626, 0.6854], ["O", 0.6188, 0.658, 0.3614], ["O", 0.8193, 0.2056, 0.2609], ["Ga", 0.2417, 0.6035, 0.3071], ["O", 0.3023, 0.8363, 0.6696], ["O", 0.1033, 0.4911, 0.6048], ["Ti", 0.8933, 0.6108, 0.2958], ["O", 0.6864, 0.0674, 0.3596], ["O", 0.8526, 0.2585, 0.7837], ["O", 0.2397, 0.7758, 0.7874], ["O", 0.8368, 0.981, 0.5478], ["Ga", 0.3297, 0.9973, 0.4233], ["O", 0.6898, 0.3529, 0.6407], ["O", 0.6612, 0.7342, 0.2362], ["O", 0.5634, 0.5883, 0.6583], ["O", 0.9243, 0.3769, 0.6771], ["O", 0.6831, 0.901, 0.6638], ["Ga", 0.259, 0.9043, 0.7324], ["O", 0.4468, 0.4793, 0.8726], ["O", 0.4676, 0.2722, 0.4812], ["Ti", 0.672, 0.8264, 0.736], ["O", 0.6082, 0.7224, 0.5468], ["O", 0.5124, 0.0774, 0.4381], ["Ti", 0.6538, 0.1439, 0.295], ["Ti", 0.9166, 0.1658, 0.5217], ["Ti", 0.0129, 0.3884, 0.7523], ["O", 0.5881, 0.179, 0.5531], ["Ti", 0.905, 0.9182, 0.4469], ["Ga", 0.5781, 0.2641, 0.4192], ["O", 0.499, 0.8638, 0.4875], ["H", 0.0448, 0.8073, 0.2389], ["H", 0.4621, 0.737, 0.2675], ["H", 0.5165, 0.2108, 0.2193], ["H", 0.7567, 0.7647, 0.2382], ["H", 0.4795, 0.5497, 0.9013], ["H", 0.4498, 0.4024, 0.8878], ["H", 0.4688, 0.6779, 0.8255], ["H", 0.8844, 0.6519, 0.8567]]}, "definitions": "The barrier for holes is the channel's valence edge less the insulator's, and that for electrons is the insulator's conduction edge less the channel's. By our own rule, the glass's valence edge passes over one filled level for every 20 anions, which in oxides usually puts it 0.2 to 0.7 eV under the highest, and with nitrogen can put it further. Its conduction edge passes over up to as many empty levels that are spread over fewer than ten atoms.", "run_times": ["r²SCAN and HSE06 on the channel in our DFT code, 2 runs (3 to 12 atoms): 24 to 45 s each on 16 vCPUs (AMD EPYC, Intel Xeon).", "melt, quench and vibrations of the glass with PET-MAD, 6 runs (116 atoms): 2,229 to 3,043 s each on 4 vCPUs (AMD EPYC).", "r²SCAN relaxation of the glass in our DFT code, 6 runs (116 atoms): 221 to 448 s each on 16 vCPUs (AMD EPYC).", "levels of the glass in our DFT code, once with HSE06 and twice with dielectric-dependent PBE0, 6 runs (116 atoms): 527 to 951 s each on 16 vCPUs (AMD EPYC, Intel Xeon).", "melt and quench of the film with PET-MAD, 16 runs (147 atoms): 1,095 to 5,265 s each on 4 vCPUs (AMD EPYC, Intel Xeon).", "relaxation of the sheet on the film with PET-MAD and D3, 16 runs (183 atoms): 230 to 842 s each on 4 vCPUs (AMD EPYC, Intel Xeon).", "r²SCAN+rVV10 relaxation of the stack in our DFT code, 16 runs (183 atoms): 98 to 645 s each on 16 vCPUs (AMD EPYC, Intel Xeon)."]}